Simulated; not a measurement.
{"formula": "CaYAgSe2S", "space_group": "Cmcm", "property": "band gap", "method": {"name": "HSE06, without phonons or spin–orbit coupling, but for the values that name the coupling", "program": "dft", "known_error": "In our tests on 80 compounds of Cu or Ag, HSE06 missed the measured gap by 0.35 eV on average, and was usually too narrow."}, "notes": ["Coordinates of k are in the reciprocal axes of the conventional cell."], "structure": {"cell": {"a": 4.064, "b": 13.317, "c": 10.394}, "sites": [["Ag", "4c", 0, 0.4796, 0.25], ["Ca", "4c", 0, 0.7457, 0.25], ["Y", "4a", 0, 0, 0], ["Se", "8f", 0, 0.3535, 0.06], ["S", "4c", 0, 0.0934, 0.25]], "relaxed_in": "r²SCAN", "starting_structure": "a calculated one from the Open Quantum Materials Database"}, "values": {"band_gap_eV": 2.22, "gap_type": "indirect", "valence_top_at": "Γ", "conduction_bottom_at": "zone-boundary point k = (0, 1, 0)", "least_direct_gap_eV": 2.6, "least_direct_gap_at": "zone-boundary point k = (0, 1, 0)", "band_gap_with_spin_orbit_eV": 2.19}, "ground_state": {"method": "r²SCAN", "program": "dft", "energy_above_hull_meV_per_atom": 73, "band_gap_eV": 1.76, "magnetic_order": "none"}, "notes_on_the_results": {"notes": ["The gap with spin–orbit coupling is HSE06's, less the 0.03 eV that the coupling takes from the gap in r²SCAN on this structure."]}, "run_times": {"this_property": ["HSE06 single point with band energies (12 atoms, 48 k-points, bands at 1 k-point): 23 s on 16 vCPUs (AMD EPYC).", "r²SCAN+SOC single point with band energies (12 atoms, 48 k-points, with a search for the band edges over many further k-points): 19 s on 16 vCPUs (AMD EPYC).", "Together these used 11 vCPU-minutes.", "Of these, the runs added for a study of the band edges with spin–orbit coupling (methods run: r²SCAN+SOC) used 5.1 vCPU-minutes.", "A calculation may also rest on runs that weren't added for it."]}}